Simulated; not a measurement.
{"material": "amorphous Si₆₆H₃₄ at 2.067 g/cm³", "nominal_atomic_percent": {"H": 34.0, "Si": 66.0}, "how_its_cells_were_made": "Learned potentials (NEPs) cooled 6 melts of about 130 atoms (starting temperature 1900 to 2200 K) at 4.2 to 71 K/ps, at the stated density. Of several coolings of each, the amorphous one of lowest energy was annealed by the learned potential PET-MAD. The amorphous ones were 6 from NEP89. VASP, in r²SCAN+rVV10 without spin, then relaxed each glass's atoms at 0 K. Springs hindered gas molecules from forming while it was hot. The density is an input. So fast a quench leaves far more dangling bonds than a real film has, and the composition may really crystallise or unmix.", "cell": "Number 6 of 6. One cell's values scatter about the glass's.", "atoms_in_the_cell": {"H": 44, "Si": 86}, "structure": {"method": "A learned potential's quench, last relaxed in r²SCAN+rVV10 by our DFT code.", "cubic_cell_side_angstrom": 12.549, "positions_angstrom": {"H": [[7.6, 3.54, 10.63], [6.38, 2.86, 3.02], [7.95, 3.0, 8.97], [7.78, 1.02, 2.46], [0.1, 0.86, 10.34], [5.27, 0.31, 8.41], [10.14, 10.36, 7.92], [9.83, 11.39, 0.62], [0.07, 9.56, 0.42], [5.04, 10.6, 8.06], [3.21, 8.53, 11.1], [8.88, 0.74, 8.52], [8.85, 12.37, 11.77], [2.3, 5.11, 2.97], [2.61, 0.82, 11.09], [6.12, 6.59, 0.46], [7.38, 11.16, 9.76], [11.05, 12.37, 8.96], [5.9, 2.07, 10.32], [10.33, 9.78, 11.93], [6.49, 11.44, 6.44], [2.94, 7.07, 3.72], [3.72, 11.16, 11.3], [6.31, 8.72, 4.39], [11.94, 9.41, 7.51], [4.91, 0.7, 11.56], [8.32, 12.42, 6.8], [8.72, 7.56, 10.83], [7.67, 9.22, 0.53], [11.95, 10.97, 10.6], [11.05, 8.87, 3.48], [3.34, 9.07, 8.77], [2.05, 10.97, 9.85], [4.51, 8.7, 0.81], [1.16, 8.18, 9.76], [4.03, 5.68, 2.09], [6.34, 8.6, 11.6], [12.29, 7.32, 2.15], [10.67, 8.33, 0.84], [2.58, 9.69, 0.27], [1.91, 7.72, 1.07], [6.0, 10.78, 1.2], [6.62, 1.65, 0.45], [11.23, 11.52, 7.13]], "Si": [[3.76, 2.45, 1.52], [4.74, 2.99, 10.47], [9.8, 0.95, 11.53], [1.42, 9.83, 3.16], [10.94, 2.95, 8.26], [2.3, 4.13, 5.95], [8.96, 2.21, 2.28], [8.3, 0.8, 5.65], [3.05, 11.08, 0.08], [4.27, 6.74, 3.13], [7.24, 5.19, 2.82], [1.33, 5.07, 4.1], [1.17, 3.64, 10.97], [4.32, 4.1, 12.52], [6.79, 6.03, 9.84], [9.12, 9.84, 5.35], [12.14, 0.95, 11.75], [8.49, 3.68, 4.07], [3.69, 8.71, 5.82], [11.29, 6.24, 9.94], [5.04, 8.67, 2.2], [11.97, 4.37, 3.13], [10.19, 7.11, 8.09], [12.01, 5.5, 1.07], [4.52, 1.12, 7.39], [1.89, 1.23, 2.35], [9.45, 6.37, 11.38], [2.24, 1.07, 8.08], [5.73, 5.64, 4.51], [6.17, 8.27, 10.15], [5.25, 1.04, 0.41], [9.16, 7.52, 4.88], [0.8, 9.75, 7.13], [11.01, 11.24, 5.69], [1.96, 11.3, 8.4], [11.99, 3.27, 0.03], [7.53, 9.85, 9.05], [1.7, 5.52, 7.8], [7.62, 2.91, 6.12], [6.0, 8.47, 5.84], [9.8, 9.31, 8.9], [12.45, 2.35, 2.16], [4.83, 11.65, 1.52], [3.87, 8.17, 9.82], [1.8, 7.67, 6.75], [10.51, 0.82, 5.02], [7.38, 8.93, 1.98], [11.58, 2.53, 6.09], [1.2, 6.82, 0.11], [2.62, 5.36, 11.56], [0.67, 10.93, 5.05], [1.19, 12.42, 0.57], [5.17, 4.65, 8.93], [8.59, 7.06, 2.65], [10.77, 0.89, 2.74], [7.22, 10.19, 6.75], [10.89, 6.43, 5.95], [3.83, 10.58, 7.18], [1.93, 0.38, 4.67], [4.47, 3.83, 5.2], [10.56, 4.34, 4.94], [0.15, 7.87, 10.82], [6.34, 5.12, 0.65], [10.17, 6.93, 0.94], [7.97, 4.59, 11.62], [8.57, 10.54, 3.18], [8.19, 5.94, 8.04], [11.21, 9.68, 10.74], [8.78, 3.71, 7.95], [10.44, 11.28, 1.96], [7.43, 12.48, 3.68], [12.52, 4.45, 9.15], [12.38, 8.22, 3.35], [5.52, 3.18, 7.1], [3.68, 9.91, 3.73], [2.63, 2.0, 10.18], [4.02, 12.26, 5.56], [1.3, 2.07, 6.17], [3.31, 5.95, 9.4], [5.16, 0.04, 3.61], [7.28, 6.58, 5.99], [0.08, 10.63, 1.47], [10.16, 0.99, 9.23], [0.42, 6.94, 5.09], [9.49, 2.99, 0.12], [5.01, 2.4, 3.43]]}}, "density": {"method": "It's an input.", "g_per_cm3": 2.07}, "pressure": {"method": "The static pressure at that density, in r²SCAN+rVV10 by our DFT code.", "known_error": "It was within 1.5 GPa of VASP's in 19 films. It depends on the quench, and isn't a prediction of a deposited film's stress.", "gpa": 3.9}, "thermal_conductivity": {"method": "Calculated by the harmonic theory of Allen and Feldman, in r²SCAN+rVV10 without spin, by our plane-wave PAW DFT code. That relaxed the cell's atoms again at its volume, to 0.003 eV/Å, and found its force constants by perturbation theory, at 500 eV and the k-point (¼, ¼, ¼). They were interpolated to 4×4×4 wavevectors. The long-ranged forces of the Born charges are left out in this cell, where the filled and empty levels at that k-point, which may be a defect's, lie within 0.5 eV, and the levels there are smeared by 0.05 eV. A mode's diffusivity sums its couplings to the others by the heat flux, and we gave that sum's delta function a Gaussian's standard deviation of 1.2 meV, which is four spacings of the lower half of the modes. The modes have Bose–Einstein statistics, and the structure is frozen at every temperature. Anharmonicity, the long free paths of sound waves, any electrons' heat and a film's interfaces are left out.", "known_error": "It failed its check, and can read far too low. For 17 films of silicon nitride, silicon and carbon at room temperature, it gave a median 0.7 of the measured value, and 0.4 to 1.0 for eight in ten. It told them apart no better than one constant does. Hydrogenated silicon came out at a third of the measured value, and a bulk diamond-like carbon at under a tenth. Three carbon films read 0.8 to 1.5 at room temperature, and 0.4 to 0.9 at 100 K.", "at_300_k_w_per_m_k": 0.519, "along_x_y_and_z_at_300_k_w_per_m_k": [0.584, 0.476, 0.497], "by_temperature_w_per_m_k": {"100 K": 0.318, "150 K": 0.406, "200 K": 0.461, "250 K": 0.496, "300 K": 0.519, "400 K": 0.546, "500 K": 0.561, "600 K": 0.569}}, "run_times": ["r²SCAN+rVV10 relaxation, perturbation theory and Allen–Feldman sums in our DFT code (130 atoms): 1,621 s on 16 vCPUs (AMD EPYC)."]}